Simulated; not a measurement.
{"formula": "ZrO2", "space_group": "P2_1/c", "property": "point defect", "of": {"defect": "Cl on O's site", "site": ["O", "4e", 0.4313, 0.1674, 0.6551]}, "method": {"name": "HSE06 supercell at one k-point, with the atoms relaxed from where r²SCAN left them after a search in PBEsol, and corrected for its size, with r²SCAN's changes of energy in a larger supercell of 144 atoms", "program": "VASP 6.6.1, with our DFT code for the band gap and the permittivities, and pydefect 0.10.1 for the correction", "known_error": "Twenty donors' levels were 0.13 eV from measured ones on average, but the eight deeper than 0.1 eV were 0.3 off and the worst 1.2; those tests had no larger supercell and no relaxation in the hybrid."}, "notes": ["Only the nearest neighbours are listed, so longer bonds may be left out. An element's sites are numbered in the order in which the structure lists them.", "The remaining notes are on the crystal's structure and ground state.", "The gap in r²SCAN is typically 20 to 30% too narrow, by our tests."], "caution": "Some of these results are doubtful; see the notes after them.", "structure": {"cell": {"a": 5.154, "b": 5.225, "c": 5.332, "beta": 99.41}, "sites": [["Zr", "4e", 0.2239, 0.0422, 0.2903], ["O", "4e", 0.0503, 0.7427, 0.5222], ["O", "4e", 0.4313, 0.1674, 0.6551]], "relaxed_in": "r²SCAN", "starting_structure": "a measured one from the Crystallography Open Database"}, "values": {"host_band_gap_eV": 5.26, "stable_charges": null, "transition_levels": [{"charges": "+1/-1", "above_valence_band_eV": null, "below_conduction_band_eV": null}]}, "ground_state": {"method": "r²SCAN", "program": "our DFT code", "energy_above_hull_meV_per_atom": 0, "magnetic_order": "none"}, "notes_on_the_results": {"notes": ["Charges from +1 to −1 were calculated, in a supercell of 72 atoms whose images lie 9.6 Å apart. There, at one mean-value k-point, away from Γ, VASP relaxed 24 defect structures with PBEsol, and then, with r²SCAN, the best at each charge that the defect held. A relaxation stops, often at its first step in the second functional, once it is predicted to gain under 4 meV more in the first or 8 meV in the second, and that gain is counted. One that runs out of steps may have up to 50 meV left. The size correction (after Kumagai and Oba) uses a static permittivity of 17 to 23 by axis. Each of two sites of O had its own search through the charges. The numbers here are for the site O2, on which the defect costs least in r²SCAN, to within 0.05 eV, at a charge of 0.", "VASP then relaxed the perfect cell and four of the defect's structures in HSE06, on the same lattice. The perfect cell's atoms moved by up to 0.01 Å, which gained 0.03 eV, and the defect's structures were given the same moves beforehand. The valence-band top is the perfect cell's highest level, moved by r²SCAN's step from its k-point to the true top. The gap of 5.26 eV is HSE06's by our DFT code on r²SCAN's structure, plus the 0.05 eV by which relaxing widened it at the cell's k-point.", "With r²SCAN, VASP also relaxed the states that are stable or nearly so in a larger supercell, of 144 atoms whose images lie 12.5 Å apart, and corrected them likewise. That changed their energies by +0.01 eV at +1, +0.02 eV at 0 and +0.03 eV at −1. HSE06 wasn't run in that cell, and its energies at those charges are given the same changes.", "As the Fermi level rises through the gap, the defect's charge seems to go from +1 to −1. (+1/−1) isn't settled: at a charge of 0, the study in r²SCAN, with self-interaction taken out, traps its electron, and the hybrid binds it less than that study does, and by under 0.6 eV if at all, starting from a structure from that study. Whatever that state's energy, the charges +1 and −1 cross 5.12 eV above the valence-band top and 0.14 eV below the conduction-band bottom, so the donor level is at least that deep. The charge of −1 may not be stable at all, since the state at a charge of 0 may lie lower.", "Counting from the valence-band top, the study from r²SCAN's energies, in HSE06's gap of 5.21 eV on r²SCAN's structure, has (+1/0) at 4.81 eV. That study's energy at a charge of 0 isn't plain r²SCAN's, whose self-interaction tends to spread a carrier. The trapped electron's energy is taken from its orbital, as calculated in the same structure without that carrier.", "At a charge of +1, it has 3 Zr at 2.43 to 2.64 Å and 7 O at 2.64 to 2.97 Å, where O had 3 Zr at 2.06 to 2.15 Å and 5 O at 2.54 to 2.98 Å, and lies 0.7 Å off the site. At a charge of −1, it has 4 Zr at 2.40 to 2.82 Å and 5 O at 2.53 to 2.86 Å, where O had 3 Zr at 2.06 to 2.15 Å and 2 O at 2.58 to 2.97 Å, and lies 1.0 Å off the site.", "The defect's own relaxation in HSE06 gained 0.01 eV at +1 and 0.03 eV at −1. With self-interaction taken out, the study in r²SCAN traps an electron 0.40 eV from the conduction-band bottom, at a charge of 0. Methods can differ by half an eV or more on such a carrier, even on one structure.", "The levels on the other site are only for information, and are from r²SCAN's energies in the first supercell, counted from HSE06's valence-band top. On O1 it costs 0.82 eV more in mid-gap, and has (+1/0) at 4.62 eV.", "These further numbers aren't settled. A state at a charge of 0 isn't counted, since a carrier is bound less than in r²SCAN with its self-interaction taken out. If it is counted, then by HSE06's own states, at +1, 0 and −1, the metastable (+1/0) lies 0.09 eV below the conduction-band bottom. At a charge of 0 another structure lies 0.05 eV lower, but there a carrier has a wide orbital, which in so small a cell gains too much by exchange with itself.", "No starting structure put a second electron into the first one's distortion, so a state with two may lie lower than any here, which would deepen its level or add one.", "HSE06 often makes so wide a gap too narrow, by a few tenths of an eV or, in the widest, by over 2 eV, so levels may lie further from one edge or both than is given, and one just inside the true gap may be missed."]}, "run_times": {"this_property": ["Our DFT code, r²SCAN single point (12 atoms, 72 k-points): 8 s on 4 vCPUs (AMD EPYC).", "Our DFT code, HSE06 single point with band energies (12 atoms, 40 k-points, bands at 5 k-points): 29 s on 16 vCPUs (AMD EPYC).", "Our DFT code, r²SCAN single point with band energies (12 atoms, 126 k-points, bands at 4 k-points): 7 s on 4 vCPUs (AMD EPYC).", "Our DFT code, r²SCAN DFPT Γ-point phonons, permittivity and Born charges with their ground state (12 atoms, 72 k-points, further k-points of its own for the field's response): 28 s on 16 vCPUs (Intel Xeon).", "pydefect, finite-size charge corrections, 41 runs: 2 to 4 s each on 4 vCPUs, summing to 1.7 min.", "Its runs, timed or not, include those on the perfect crystal, and the semilocal search for the defect's structures."]}}